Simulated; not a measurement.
{"formula": "C14H42CdN4O16", "space_group": "C2", "property": "effective masses", "method": {"name": "r²SCAN+rVV10 without spin–orbit coupling or phonons, as the bare bands' conductivity masses, averaged over each edge's carriers at 300 K", "program": "The DFT code and BoltzTraP2 26.3.1", "known_error": "We have no test on bands as narrow as its holes', whose masses depend strongly on the functional, and whose real carriers often hop as small polarons, while in our tests the electrons' masses of 12 semiconductors were 8% off HSE06's."}, "notes": ["The layers lie in the ab plane.", "A carrier's mass is the harmonic mean over directions.", "The distance to the next band is the least at one k-point, among the states within 0.1 eV of the edge.", "A density-of-states mass gives the effective density of states at 300 K, and can lie under the conductivity mass where a band isn't parabolic.", "Values are capped at 50 mₑ. A heavier mass is only rough, and the interpolation's noise can make it far too light.", "Coordinates of k are in the reciprocal axes of the conventional cell.", "The remaining notes are on the crystal's structure and ground state.", "The gap in r²SCAN+rVV10 is typically 20 to 30% too narrow, by our tests."], "structure": {"cell": {"a": 14.964, "b": 10.366, "c": 7.905, "beta": 97.14}, "sites": [["N", "4c", 0.0062, 0.0058, 0.2784], ["N", "4c", 0.2186, 0.1218, 0.7885], ["H", "4c", 0.0048, 0.2443, 0.1366], ["H", "4c", 0.0078, 0.93, 0.6471], ["H", "4c", 0.0459, 0.2564, 0.3551], ["H", "4c", 0.0622, 0.319, 0.7208], ["H", "4c", 0.0651, 0.6496, 0.8102], ["H", "4c", 0.0707, 0.0342, 0.3142], ["H", "4c", 0.0804, 0.1105, 0.5781], ["H", "4c", 0.0625, 0.5353, 0.3059], ["H", "4c", 0.0963, 0.5374, 0.6965], ["H", "4c", 0.0792, 0.5011, 0.046], ["H", "4c", 0.0858, 0.7352, 0.5846], ["H", "4c", 0.1207, 0.802, 0.4294], ["H", "4c", 0.1541, 0.2889, 0.1315], ["H", "4c", 0.1777, 0.4365, 0.5112], ["H", "4c", 0.2039, 0.3684, 0.9673], ["H", "4c", 0.2225, 0.1438, 0.6627], ["H", "4c", 0.2194, 0.603, 0.966], ["H", "4c", 0.2621, 0.2361, 0.4169], ["H", "4c", 0.2404, 0.3857, 0.6761], ["H", "4c", 0.2422, 0.0924, 0.3963], ["H", "4c", 0.2578, 0.3705, 0.1795], ["Cd", "2a", 0, 0.9348, 0], ["C", "4c", 0.0147, 0.2411, 0.7348], ["C", "4c", 0.0574, 0.1112, 0.704], ["C", "4c", 0.1391, 0.0935, 0.8377], ["C", "4c", 0.1427, 0.4963, 0.1321], ["C", "4c", 0.1453, 0.7383, 0.096], ["C", "4c", 0.1924, 0.3731, 0.1008], ["C", "4c", 0.1999, 0.6151, 0.0938], ["O", "4c", 0.047, 0.5974, 0.7064], ["O", "4c", 0.0891, 0.7575, 0.9648], ["O", "4c", 0.1147, 0.8139, 0.55], ["O", "4c", 0.1235, 0.5003, 0.304], ["O", "4c", 0.1297, 0.0604, 0.9856], ["O", "4c", 0.1554, 0.8119, 0.2225], ["O", "4c", 0.195, 0.4495, 0.6334], ["O", "4c", 0.2155, 0.1729, 0.4318]], "relaxed_in": "r²SCAN+rVV10", "starting_structure": "a measured one from the Crystallography Open Database"}, "values": {"electron_mass_mₑ": 2.4, "electron_masses_by_direction_mₑ": {"at 2° from [101]": 1.5, "along b": 3.1, "at 20° from c": 3.9}, "electron_mass_within_layers_mₑ": 2.2, "electron_density_of_states_mass_mₑ": 2.1, "effective_density_of_conduction_states_at_300_K_per_cm3": 7.4e+19, "conduction_bottom_at": "Γ", "distance_to_the_next_conduction_band_eV": 0.13, "hole_mass_mₑ": 6.1, "hole_masses_by_direction_mₑ": {"along b": 4.1, "along a": 4.2, "normal to the ab plane": "over 50"}, "hole_mass_within_layers_mₑ": 4.2, "hole_density_of_states_mass_mₑ": 5.3, "effective_density_of_valence_states_at_300_K_per_cm3": 3e+20, "valence_top_at": "zone-boundary point k = (1, 0, 0)", "distance_to_the_next_valence_band_eV": 0.14}, "ground_state": {"method": "r²SCAN+rVV10", "program": "dft", "energy_above_hull_meV_per_atom": 79, "magnetic_order": "none"}, "notes_on_the_results": {"notes": ["Holes, whose edge lies at the zone-boundary point k = (1, 0, 0): 4.10 mₑ along b, 4.21 along a and 77 normal to the ab plane, with a harmonic mean of 6.06. Within the layers the mass runs from 4.10 mₑ along b to 4.21 along a, with a harmonic mean of 4.15. Their density-of-states mass, with all bands and valleys, is 5.26 mₑ. At the edge's own wavevector, the next band lies 0.34 eV lower. Among the states within 0.1 eV of the edge, that vertical distance falls to about 0.14 eV.", "The remaining notes are on the crystal's structure and ground state.", "Its volume ends 5% smaller than in the measured structure from which it began. The calculation leaves out thermal and zero-point expansion."]}, "run_times": {"this_property": ["r²SCAN+rVV10 single point with band energies, 5 runs (77 atoms, 18 k-points): from 28 s (bands at 30 k-points) to 2.9 min (bands at 320 k-points) on 16 vCPUs (AMD EPYC), summing to 8.6 min.", "BoltzTraP2, band interpolation and Boltzmann transport (77 atoms, 7 bands, 266 irreducible k-points): 3 s on 4 vCPUs (Intel Xeon).", "Together these used 2.3 vCPU-hours."]}}